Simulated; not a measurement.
{"fragment": "Al", "formula": "Al", "covered_by": "P*, 6 in the cell, or 5.9 a nm²", "face": "RhAl(110)", "about": "Part of a network of reactions for the thermal atomic layer deposition of RhAl on itself. The slab was cut from the crystal at rev-vdW-DF2's lattice (a = 2.990 Å), and is 6.4 Å thick, with its lowest 50% of atoms held and Al and Rh outermost. In rev-vdW-DF2 it had the lowest surface energy of 8 endings of 5 low-index faces that aren't polar, each in its smallest cell, at chemical potentials midway between those of the film's equilibria with its two neighbouring solids. In rev-vdW-DF2's tests of this slab with Cl, CO and an adatom, a finer k-mesh than the energies' moved an energy of adsorption by up to 0.04 eV (2.3%), a wider cell (where the site was the same) by 0.009 eV (0.5%), and more held layers by 0.06 eV (3.7%), where the percentages are of those energies' mean size.", "method": "Plane-wave PAW DFT in our DFT code. rev-vdW-DF2 made the structures and vibrations, from starts that learned potentials proposed, and r²SCAN+rVV10, optB88-vdW and RPBE are single points on those structures. optB88-vdW is close kin to rev-vdW-DF2, so their agreement shows little. RPBE has no dispersion, so it binds large fragments too weakly, to the slab and to each other. A star marks what is adsorbed. Energies are electronic, with no zero-point energy unless they say so. PET-MAD ran with D3 dispersion. The slab is Al32Rh32, with its lowest 32 atoms held, in a cell of 1.01 nm² by 22.5 Å, with a dipole correction. Its k-mesh is 2×2 shifted for structures and 3×3 for energies, which are extrapolated from a Gaussian smearing of 0.2 eV. Each energy had a search for lower electronic states. rev-vdW-DF2's also tested for a magnet, and the other methods have spin only where it found one. In a bond or a structure the slab's atoms are marked (s) and the layer's (l), and z is from the slab's highest atom under the layer alone. Atoms count as bonded within 1.22 times the sum of their covalent radii plus 0.1 Å, and hollows of different stacking aren't told apart. Wavenumbers are with the slab held still, so by the reduced mass the stretch of a bond to one of its atoms is too low, by up to about half where that atom is much the lighter. The layer is held still too, so the stretch of a heavy atom's bond to one of its light atoms can be several times too low. The layer serves as the surface. Its atoms stay near their places in the lowest arrangement found in which all touch the slab, and none of the slab's moves by over about 1.8 Å. Each energy is taken against that layer alone. Whatever the equation names is added to the whole layer. Whether such a layer would form, or last at a process's temperature, isn't tested here.", "the_layer_alone_in_rev-vdW-DF2": {"copies_by_their_bonds": {"P to 1 Al and 1 Rh": 4, "P to 1 Al and 2 Rh": 2}, "contacts_of_bonding_length_between_copies": {"P–P": 5}}, "known_errors": ["Against 9 binding energies of H, O and small molecules on Ru, Rh and Ir, derived from measurements, the mean absolute error was 0.33 eV (29% of the mean size) in rev-vdW-DF2, 0.49 (43%) in r²SCAN+rVV10, 0.33 (29%) in optB88-vdW and 0.29 (25%) in RPBE. In rev-vdW-DF2, all of them were too strong. RPBE's error is mostly that of NH₃ and two alkanes, which it binds too weakly or not at all. In rev-vdW-DF2, 7 differences between them of over 0.2 eV (0.61 on average) were 25% off, and 100% had the right sign. So rev-vdW-DF2 missed our pass mark (0.2 eV and 25%, with differences under 50% off and 85% right in sign). Trends between faces are barely tested. No measured case had a halogen, a precursor or a large ligand, or was on Mo or a compound.", "That check is of clean faces. Among spectators only two values were checked, water's binding among O on Ru and CO's barrier to burning among O on Rh (with 0.44 of a layer, against the measured 0.5), and the mean absolute error was 0.18 eV (20% of the mean size) in rev-vdW-DF2, 0.33 (37%) in r²SCAN+rVV10, 0.18 (21%) in optB88-vdW and 0.27 (30%) in RPBE. These are too few for a pass.", "A lower arrangement may exist. A fragment that is no step's reactant has seldom had such a start.", "Of 161 random states and tops on covered faces, a search twice as long from another seed found one lower by over 0.1 eV for 29 (18%), by 1.12 eV at most, and only a higher one for 25. It found one for 1 of the 2 that had none.", "In 14 random cases with no spin in the narrower cells, VASP's r²SCAN+rVV10 gave the saddles' heights over their two ends within 0.008 eV of this program's on average (1.0% of their mean size), and 0.04 eV at worst."], "search": "The learned potential PET-MAD relaxed 32 starts. Another learned potential relaxed the lowest again, with more starts. DFT relaxed 3 of the proposed structures.", "reaction": "Al(solid) → Al*", "its_energy_eV": {"covered": {"rev-vdW-DF2": -0.74, "r²SCAN+rVV10": -0.81, "optB88-vdW": -0.81, "RPBE": -0.54, "range": "0.27 eV, 37% of their mean size (0.07 eV without RPBE)", "signs": "agree"}, "clean": {"rev-vdW-DF2": -0.6, "r²SCAN+rVV10": -0.55, "optB88-vdW": -0.64, "RPBE": -0.36}}, "rise_from_the_clean_face_eV": {"rev-vdW-DF2": -0.14, "r²SCAN+rVV10": -0.26, "optB88-vdW": -0.17, "RPBE": -0.18, "range": "0.12 eV, 64% of their mean size (0.12 eV without RPBE)", "signs": "agree"}, "in_rev-vdW-DF2": {"bonded": "Al to 2 Al and 3 P and 1 Rh", "bonded_on_the_clean_face": "Al to 2 Al and 2 Rh", "bonds_to_the_slab_Å": {"Al1–P(l)": [2.36, 2.42, 2.42], "Al1–Rh(s)": [2.64], "Al1–Al(s)": [2.67, 2.92]}, "bader_charge_e": 1.81, "work_function_eV": {"the_layer_alone": 5.18, "with_it": 5.08}, "wavenumbers_cm-1": "225 297 313", "structure_Å": "Al1 0.00 0.00 2.06; Al(s) -0.16 -1.42 -0.20; Al(s) 1.65 0.99 -0.14; Rh(s) -1.01 1.01 -0.16; P(l) 1.23 2.09 2.07; P(l) 1.20 -2.07 1.72; P(l) -2.35 0.02 1.78"}, "doubts": ["Some of these results are doubtful; see the notes after them."], "notes_on_the_results": {"doubts": ["Al* moves distant atoms of the slab or the layer by up to 0.79 Å, so its energy may include a change of the face itself."]}, "run_times": ["a search for a fragment's layers with the learned potential PET-MAD (82 atoms): 1,605 s on 16 vCPUs (AMD EPYC).", "anneals by molecular dynamics, and relaxations with a learned potential, and not DFT (70 atoms): 127 s on one shared H100.", "relaxations with a learned potential, and not DFT, 2 runs (70 to 71 atoms): 1 to 3 s each on one shared H100.", "rev-vdW-DF2 relaxation of a slab in our DFT code, 8 runs (70 to 71 atoms): 45 to 163 s each on 16 vCPUs (AMD EPYC, Intel Xeon).", "rev-vdW-DF2 single point on a slab in our DFT code, with a search for lower electronic states, 3 runs (70 to 71 atoms): 28 to 231 s each on 16 vCPUs (AMD EPYC, Intel Xeon).", "a search for a fragment's poses with the learned potential PET-MAD (71 atoms): 82 s on 16 vCPUs (AMD EPYC).", "r²SCAN+rVV10 single point on a slab in our DFT code, with a search for lower electronic states, 2 runs (70 to 71 atoms): 97 to 264 s each on 16 vCPUs (AMD EPYC, Intel Xeon).", "optB88-vdW single point on a slab in our DFT code, with a search for lower electronic states, 2 runs (70 to 71 atoms): 34 to 41 s each on 16 vCPUs (AMD EPYC).", "RPBE single point on a slab in our DFT code, with a search for lower electronic states, 2 runs (70 to 71 atoms): 24 to 42 s each on 16 vCPUs (AMD EPYC, Intel Xeon).", "rev-vdW-DF2 force constants of an adsorbate by finite differences in our DFT code (71 atoms): 136 s on 16 vCPUs (Intel Xeon)."]}